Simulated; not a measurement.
{"material": "amorphous SiO₂/largely crystalline HfO₂ with an oxide layer of V, at 10.9×10¹⁴ cations/cm²", "family": "thinner and thicker dipole layers between amorphous silica and largely crystalline hafnia", "design": {"dopant": "V", "codopant": null, "share": 50, "cations": 12}, "added_cations_1e14_per_cm2": {"V": 10.88}, "method": "Learned potentials made this structure. NEP89 quenched the two films, and PET-MAD relaxed them, and then, with every mass set to 25 u, melted the middle of the stack at 5000 K, held it at 3200 K for 4.5 ps, cooled it to 1400 K in 9 ps and then to 100 K, and relaxed it. r²SCAN at 500 eV (PAW, Γ point, dipole correction) then relaxed it for up to 12 steps, towards 0.12 eV/Å. Atoms tagged 0 stayed where the potentials put them, and those tagged 2 moved as one body. The undoped stacks' and crystalline oxides' values were calculated beforehand in the DFT code, with the same PAW files. A threshold shift is the vacuum step of a blank, which is the same stack with a layer of HfO₂, less this stack's. Each film's order is measured by the strongest Bragg peak of its outermost 12 cations, which is 1 in a perfect crystal. With only that many atoms, even a glass has a sizeable peak by chance. They are mostly atoms that are held during the melt, so either film can be less ordered nearer the layer. A cell counts only if a chain of bonds to oxygen joins the silica to the hafnia. By our own rule, a bond is within 1.25 times the sum of two covalent radii, or 3.1 Å for Ag, Cd, Hg, Tl, Pb, Bi and Po. This test wasn't applied to the blank's cells, or to those of the check against measurements. The blank's layer has as many cations as this one. What HSE06 adds to the blank is taken from a blank with eight.", "check_against_measurements": "At this dose the method failed its check. With La, Al and Y, mean shifts from the blank were 0.37 V off, where predicting no shift gives 0.29, though the three came out in the measured order. From the stack with no layer, which wasn't the check's zero, they were 0.20 V off. The measured values were interpolated or scaled from other doses, and the other elements and quantities are unchecked at this one. No measured shift was compared for V.", "limits": "There is no silicon channel, gate metal or fixed charge, and the layer was put at the interface by hand. The potentials have no explicit long-range electrostatics. PET-MAD's energies favour large dipoles more than r²SCAN's do, so it probably exaggerates differences between layers. The slab's free faces can set its gap. The melt's height is fixed by an assumed volume for each oxide, which the added thickness mostly repeats.", "zero_of_the_shifts": "The blank only adds HfO₂ to HfO₂, which should shift nothing, yet its vacuum step lies 0.41 ± 0.05 V from that of the stack with no layer, for an unknown cause. So the zero of these shifts is unsure by about that much, and those from the blank were mostly more negative than the measured ones.", "threshold_shift_of_all_cells_V": {"mean": -0.652, "standard_error": 0.079, "cells": 111, "mean_from_the_stack_with_no_layer": -0.259}, "r2SCAN": {"vacuum_step_hafnia_less_silica_eV": -1.176, "slab_gap_eV": 1.595, "highest_filled_state_shares": {"Si": 0.0, "O": 0.95, "Hf": 0.05, "V": 0.0}, "lowest_empty_state_shares": {"Si": 0.01, "O": 0.27, "Hf": 0.0, "V": 0.72}, "threshold_shift_V": -0.754, "largest_force_left_eV_per_angstrom": 0.101, "dopants": {"V": {"effective_coordination_number": 3.72, "oxygen_bond_angstrom": 1.712, "share_of_its_oxygens_on_Si": 0.27, "share_of_its_oxygens_on_Hf": 0.19}}, "strongest_Bragg_peak_of_the_outermost": {"Hf": 1.0, "Si": 0.43}, "fewest_bonds_to_cut_to_part_the_films": 6, "Si_O_Si_bridges": 43, "oxygens_on_one_Si": 10, "O_O_bonds": 0}, "structure_from_the_learned_potentials": {"cell_angstrom": [10.5, 10.5, 32.0], "elements": "Si Si O O Si O O Si O Si Si Si O O O O Si Si O O O O Si O O O O O Si O Si O O O O O Si O Si O Si O O O O O O O O O Si O Si Si Si Si O Si O O O O O Si Si O O O O O O Si O Hf O Hf O O O O O O O O O Hf O Hf Hf O O O O O O Hf Hf O Hf Hf O O O O O O Hf Hf O Hf Hf Hf O O Hf O Hf O O Hf O Hf O O Hf Hf O Hf O O O O O O Hf O O O O Hf O Hf O O O O O V O V O O O O V O O O O O O O O O V O O O O O O V O O V O O V O V V V V O V O", "tags": "011000010001101000101101010110100101011010111000000101110001111011010101222121111121211212211212111121122221112122212222222212112221112211221111111111111111111111111111111111111111111111", "positions_angstrom": [[4.136, 7.156, 6.461], [7.165, 0.351, 13.446], [7.85, 3.224, 11.422], [8.192, 3.64, 8.779], [0.783, 10.255, 6.113], [3.46, 0.611, 9.145], [5.888, 6.121, 8.68], [7.558, 10.408, 16.411], [10.328, 5.417, 8.058], [1.398, 2.364, 6.606], [1.23, 7.497, 6.032], [6.867, 7.932, 12.769], [7.594, 9.32, 13.176], [1.045, 3.868, 6.182], [2.512, 2.817, 10.014], [9.166, 0.664, 8.978], [3.33, 0.616, 7.538], [4.938, 7.411, 9.076], [6.906, 0.515, 15.052], [4.761, 0.127, 6.998], [8.872, 5.106, 15.444], [4.83, 1.737, 16.73], [5.347, 4.935, 7.658], [3.346, 0.958, 11.708], [4.253, 4.158, 8.567], [7.154, 6.729, 13.845], [7.31, 9.97, 7.214], [1.433, 6.529, 9.916], [8.972, 6.917, 10.947], [4.71, 5.647, 6.342], [8.799, 3.798, 10.255], [0.608, 2.029, 7.988], [0.932, 1.259, 5.478], [1.037, 0.688, 10.252], [3.703, 7.352, 8.02], [3.308, 5.043, 10.964], [5.804, 9.42, 7.282], [4.871, 2.927, 11.09], [0.723, 7.135, 13.169], [8.168, 1.87, 6.832], [10.46, 1.555, 9.393], [9.794, 10.191, 6.709], [8.371, 1.362, 13.146], [5.926, 0.771, 12.467], [4.339, 2.227, 13.788], [0.265, 6.257, 5.589], [1.03, 7.616, 7.662], [5.348, 8.243, 6.214], [2.071, 10.156, 7.131], [5.714, 8.797, 8.786], [7.937, 3.423, 7.206], [10.121, 2.868, 10.268], [8.584, 0.428, 7.456], [2.563, 1.226, 10.329], [3.812, 3.772, 10.122], [2.729, 6.542, 10.89], [6.418, 3.913, 7.029], [10.377, 4.962, 6.496], [2.784, 7.264, 5.604], [4.062, 7.404, 10.458], [9.981, 7.283, 12.149], [9.054, 5.327, 10.687], [4.689, 5.387, 14.614], [0.256, 6.779, 8.826], [4.65, 1.771, 12.244], [7.497, 7.483, 11.324], [2.973, 2.084, 6.908], [9.519, 7.539, 9.54], [0.846, 8.879, 5.262], [2.133, 7.046, 12.326], [8.918, 4.305, 6.251], [8.238, 2.961, 12.967], [3.603, 0.324, 26.674], [10.223, 7.322, 25.211], [6.089, 2.072, 24.91], [8.604, 5.543, 22.522], [6.086, 5.571, 24.918], [3.649, 4.332, 19.153], [3.729, 6.909, 19.221], [4.419, 4.304, 16.734], [7.207, 5.593, 20.972], [4.933, 2.072, 21.248], [0.838, 9.07, 24.918], [9.007, 9.764, 16.083], [0.835, 5.573, 24.924], [0.72, 7.392, 21.349], [9.683, 3.523, 13.45], [2.31, 2.073, 26.302], [5.96, 0.189, 21.451], [8.851, 3.821, 26.679], [8.812, 2.077, 24.715], [10.027, 9.088, 21.137], [10.065, 5.593, 21.142], [3.565, 2.079, 24.718], [5.742, 0.322, 19.25], [10.222, 3.822, 25.208], [3.362, 2.091, 22.562], [3.689, 9.237, 18.25], [0.756, 3.785, 21.234], [8.712, 2.035, 22.577], [6.088, 9.071, 24.915], [10.016, 0.334, 23.032], [9.965, 3.8, 23.018], [3.563, 9.07, 24.722], [3.601, 3.822, 26.677], [8.809, 5.571, 24.722], [2.309, 5.571, 26.307], [3.335, 9.052, 22.62], [2.221, 0.339, 22.818], [8.628, 9.072, 22.592], [2.308, 9.07, 26.306], [0.846, 0.334, 21.312], [8.851, 0.324, 26.669], [8.85, 7.322, 26.681], [7.558, 9.07, 26.303], [9.96, 7.332, 23.042], [10.226, 0.322, 25.202], [6.41, 3.821, 26.728], [3.56, 5.571, 24.721], [7.56, 2.073, 26.299], [3.6, 7.321, 26.676], [4.976, 0.322, 25.204], [6.412, 0.324, 26.728], [1.16, 3.82, 26.734], [3.339, 5.61, 22.635], [7.558, 5.57, 26.306], [1.17, 7.551, 19.144], [5.885, 3.947, 21.28], [1.163, 0.323, 26.729], [1.16, 7.324, 26.738], [6.41, 7.322, 26.731], [4.762, 5.616, 21.216], [4.744, 9.052, 21.201], [2.193, 3.888, 22.705], [4.972, 3.822, 25.203], [8.812, 9.068, 24.72], [7.469, 0.414, 22.81], [4.723, 7.326, 23.077], [0.838, 2.074, 24.915], [4.972, 7.32, 25.205], [2.036, 2.069, 20.987], [6.059, 7.338, 21.396], [7.475, 7.285, 22.849], [4.726, 3.87, 23.041], [7.438, 3.652, 22.53], [7.064, 3.674, 13.857], [2.053, 9.056, 21.033], [0.955, 3.112, 17.717], [2.64, 2.479, 17.81], [10.418, 8.643, 15.911], [2.756, 9.427, 13.114], [6.462, 9.352, 17.028], [10.055, 2.078, 21.079], [10.416, 1.963, 17.988], [5.266, 8.486, 17.982], [5.763, 5.3, 12.166], [7.505, 1.688, 20.495], [2.057, 5.67, 20.846], [2.506, 1.204, 15.474], [5.261, 8.222, 12.842], [0.638, 3.779, 16.092], [4.998, 7.096, 16.839], [9.973, 7.274, 16.518], [7.718, 1.082, 17.55], [4.059, 1.193, 15.241], [0.688, 5.763, 14.026], [0.916, 4.196, 19.078], [4.707, 0.292, 23.087], [3.156, 7.45, 14.988], [7.236, 9.072, 21.12], [1.307, 9.102, 16.919], [10.194, 4.539, 14.815], [5.882, 3.093, 18.904], [1.129, 10.392, 19.179], [3.828, 6.202, 15.991], [2.154, 7.29, 22.827], [2.567, 5.896, 17.126], [3.901, 8.714, 13.897], [6.084, 7.792, 19.2], [2.664, 5.74, 19.09], [4.261, 3.133, 17.821], [6.18, 5.227, 13.676], [1.865, 9.041, 18.594], [0.507, 8.348, 14.253], [6.782, 1.568, 18.96], [4.47, 9.957, 14.987]]}, "structure_after_r2SCAN": {"cell_angstrom": [10.5, 10.5, 32.0], "elements": "Si Si O O Si O O Si O Si Si Si O O O O Si Si O O O O Si O O O O O Si O Si O O O O O Si O Si O Si O O O O O O O O O Si O Si Si Si Si O Si O O O O O Si Si O O O O O O Si O Hf O Hf O O O O O O O O O Hf O Hf Hf O O O O O O Hf Hf O Hf Hf O O O O O O Hf Hf O Hf Hf Hf O O Hf O Hf O O Hf O Hf O O Hf Hf O Hf O O O O O O Hf O O O O Hf O Hf O O O O O V O V O O O O V O O O O O O O O O V O O O O O O V O O V O O V O V V V V O V O", "tags": "011000010001101000101101010110100101011010111000000101110001111011010101222121111121211212211212111121122221112122212222222212112221112211221111111111111111111111111111111111111111111111", "positions_angstrom": [[4.136, 7.156, 6.461], [7.219, 0.359, 13.318], [7.893, 3.256, 11.423], [8.192, 3.64, 8.779], [0.783, 10.255, 6.113], [3.46, 0.611, 9.145], [5.888, 6.121, 8.68], [7.64, 10.493, 16.253], [10.328, 5.417, 8.058], [1.398, 2.364, 6.606], [1.23, 7.497, 6.032], [6.917, 7.942, 12.712], [7.664, 9.329, 13.074], [1.045, 3.868, 6.182], [2.511, 2.826, 10.007], [9.166, 0.664, 8.978], [3.33, 0.616, 7.538], [4.938, 7.411, 9.076], [6.9, 0.535, 14.91], [4.761, 0.127, 6.998], [8.954, 5.048, 15.534], [4.97, 1.797, 16.637], [5.347, 4.935, 7.658], [3.372, 1.0, 11.701], [4.253, 4.158, 8.567], [7.22, 6.728, 13.773], [7.31, 9.97, 7.214], [1.434, 6.506, 9.904], [8.978, 6.925, 10.912], [4.71, 5.647, 6.342], [8.827, 3.809, 10.238], [0.608, 2.029, 7.988], [0.932, 1.259, 5.478], [1.046, 0.692, 10.256], [3.703, 7.352, 8.02], [3.317, 5.04, 10.971], [5.804, 9.42, 7.282], [4.908, 2.937, 11.021], [0.72, 7.172, 13.131], [8.168, 1.87, 6.832], [10.466, 1.549, 9.39], [9.794, 10.191, 6.709], [8.44, 1.37, 13.076], [5.991, 0.772, 12.327], [4.483, 2.27, 13.712], [0.265, 6.257, 5.589], [1.03, 7.616, 7.662], [5.348, 8.243, 6.214], [2.071, 10.156, 7.131], [5.714, 8.797, 8.786], [7.937, 3.423, 7.206], [10.138, 2.868, 10.261], [8.584, 0.428, 7.456], [2.569, 1.239, 10.327], [3.812, 3.78, 10.109], [2.727, 6.535, 10.873], [6.418, 3.913, 7.029], [10.377, 4.962, 6.496], [2.784, 7.264, 5.604], [4.059, 7.402, 10.453], [9.954, 7.295, 12.138], [9.097, 5.339, 10.653], [4.736, 5.444, 14.422], [0.256, 6.779, 8.826], [4.715, 1.785, 12.172], [7.492, 7.476, 11.254], [2.973, 2.084, 6.908], [9.527, 7.564, 9.519], [0.846, 8.879, 5.262], [2.117, 7.042, 12.296], [8.918, 4.305, 6.251], [8.308, 2.975, 12.957], [4.016, 0.475, 26.531], [10.636, 7.473, 25.068], [6.502, 2.224, 24.768], [8.985, 5.695, 22.394], [6.499, 5.723, 24.775], [3.848, 4.471, 18.964], [4.023, 7.042, 18.974], [4.432, 4.348, 16.516], [7.585, 5.737, 20.849], [5.296, 2.231, 21.108], [1.25, 9.222, 24.775], [9.096, 9.879, 15.893], [1.248, 5.724, 24.781], [1.091, 7.55, 21.248], [9.746, 3.534, 13.46], [2.723, 2.224, 26.16], [6.324, 0.329, 21.273], [9.264, 3.972, 26.536], [9.225, 2.229, 24.572], [10.389, 9.234, 20.999], [10.442, 5.749, 21.028], [3.978, 2.23, 24.576], [5.982, 0.484, 19.118], [10.635, 3.973, 25.064], [3.746, 2.236, 22.43], [3.916, 9.336, 18.067], [1.121, 3.918, 21.135], [9.099, 2.189, 22.467], [6.5, 9.222, 24.772], [10.408, 0.478, 22.896], [10.369, 3.953, 22.886], [3.976, 9.221, 24.579], [4.013, 3.973, 26.534], [9.222, 5.722, 24.579], [2.722, 5.722, 26.164], [3.724, 9.198, 22.48], [2.613, 0.484, 22.685], [8.997, 9.228, 22.447], [2.721, 9.222, 26.163], [1.219, 0.478, 21.2], [9.264, 0.476, 26.526], [9.263, 7.473, 26.538], [7.97, 9.222, 26.16], [10.35, 7.495, 22.912], [10.638, 0.474, 25.059], [6.823, 3.972, 26.585], [3.973, 5.722, 24.578], [7.972, 2.224, 26.156], [4.013, 7.472, 26.532], [5.388, 0.474, 25.061], [6.825, 0.475, 26.585], [1.573, 3.972, 26.591], [3.752, 5.761, 22.492], [7.97, 5.722, 26.162], [1.469, 7.661, 19.024], [6.271, 4.092, 21.144], [1.575, 0.474, 26.586], [1.573, 7.475, 26.595], [6.822, 7.474, 26.588], [5.118, 5.746, 21.003], [5.11, 9.187, 21.042], [2.601, 4.046, 22.559], [5.385, 3.973, 25.06], [9.224, 9.219, 24.577], [7.858, 0.583, 22.605], [5.13, 7.455, 22.919], [1.25, 2.225, 24.772], [5.385, 7.471, 25.062], [2.4, 2.211, 20.866], [6.444, 7.477, 21.247], [7.866, 7.441, 22.7], [5.144, 4.042, 22.892], [7.841, 3.796, 22.388], [7.138, 3.69, 13.851], [2.409, 9.201, 20.911], [1.142, 3.179, 17.679], [2.808, 2.511, 17.798], [10.506, 8.764, 15.805], [2.822, 9.418, 12.939], [6.6, 9.407, 16.905], [10.414, 2.223, 20.953], [10.574, 2.071, 18.017], [5.443, 8.469, 17.831], [5.902, 5.268, 12.047], [7.798, 1.91, 20.239], [2.419, 5.83, 20.713], [2.626, 1.369, 15.433], [5.32, 8.235, 12.808], [0.806, 3.815, 16.04], [5.176, 7.126, 16.624], [10.034, 7.415, 16.435], [7.85, 1.216, 17.312], [4.174, 1.264, 15.176], [0.657, 5.841, 14.044], [1.18, 4.325, 18.984], [5.108, 0.437, 22.927], [3.203, 7.5, 14.87], [7.601, 9.212, 20.957], [1.423, 9.221, 16.784], [10.267, 4.545, 14.83], [6.058, 3.244, 18.683], [1.437, 10.512, 19.049], [3.934, 6.252, 15.838], [2.555, 7.429, 22.692], [2.706, 6.013, 17.007], [3.941, 8.771, 13.811], [6.356, 7.868, 19.034], [2.894, 5.911, 18.959], [4.398, 3.24, 17.692], [6.255, 5.225, 13.575], [2.109, 9.162, 18.413], [0.567, 8.446, 14.153], [6.985, 1.741, 18.762], [4.475, 10.002, 14.912]]}, "notes_on_the_results": {"note": "This is one small cell. Its step scatters from cell to cell by 0.6 to 1.2 V, depending on the layer, so only the mean of many is a prediction. A state's shares are as the DFT code divides it among the atoms, and another division would give other shares. In 27 of the 111 cells in the mean, cutting 3 bonds or fewer would part the two films. The other 84 have a mean shift of −0.61 ± 0.08 V."}, "run_times": ["melt and quench of 2 cells with the learned potential PET-MAD, 64 runs (186 atoms): 2,496 to 8,073 s each on 4 vCPUs (AMD EPYC, Intel Xeon).", "r²SCAN relaxation, 127 runs (186 atoms): 136 to 1,476 s each on 16 vCPUs (AMD EPYC, Intel Xeon).", "HSE06 single point, 4 runs (186 atoms): 783 to 1,793 s each on 16 vCPUs (AMD EPYC, Intel Xeon)."]}